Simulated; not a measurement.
{"subject": "A step of wet etching: the Si–O bond of Si(OH)₃–OB(OH)₃⁻, attacked in water by water, helped by NH₃, with 3 further water molecules", "context": "The cluster is a free molecule that stands for one site of borosilicate glass, with no lattice to hold it. The etchant is met in ammonia and the SC-1 clean. Clusters and etchants are crossed systematically, so this needn't be a workable etch, and one step's rate isn't a film's etch rate.", "cluster_smiles": "O[B-](O)(O)[O:2][Si:1](O)(O)O", "etchant_smiles": "[OH2:3].N", "numbered_atoms": "1 is the centre, 2 leaves it, and 3 or an atom like it attacks. Protons on N, O, S and halogens are free to move, so the names are of the starting forms.", "total_charge": -1, "method": {"search": "A learned potential (OrbMol-v2), with a correction for the solvent that we fitted to DFT, searched at random for the complexes, intermediates and saddles, with protons passing directly or by way of the other molecules. It kept only paths on which the named etchant breaks the named bond, though a water may bind the centre too, and which leave the cluster's other bonds whole. So an attack by another of the molecules, on another bond or on a capping group may be faster. Most of that search ran on a quicker network that we taught to copy the potential, which then refined the lowest. All structures are closed shells, so no path by way of radicals, or of the solid's own electrons and holes, was searched.", "structures_and_vibrations": "B3LYP-D4 in PySCF, in a C-PCM continuum of water with SMD's radii (but at least 2 Å for metals), then converged the lowest candidates, followed each saddle downhill to both its ends by relaxations in short steps, and gave the vibrations, by differences of its forces. Its basis is def2-SVP on H to F, and def2-TZVP on heavier atoms without the main groups' f functions, with diffuse functions on N, chalcogens and halogens. Every structure, vibration and energy here is from DFT or beyond. ", "energies": "Final energies are single points by PySCF, in the def2-TZVPD basis with density fitting, in SMD's continuum of water at 25 °C, with SMD18's radii for Br and I and at least 2 Å for each metal. Elements past Kr have def2's scalar-relativistic core potentials, and there is no other relativity, no spin–orbit coupling and no counterpoise correction. The second continuum is C-PCM, with 1.2 times the van der Waals radii (1.32 Å for H, and at least 2.4 Å for metals) and no surface tensions. The values in a vacuum are on the same structures. There most ions with two or more negative charges don't bind their last electrons, which only the basis holds in. CCSD(T) is a composite estimate of its basis limit in a vacuum, with ωB97M-V's solvation energy added: Hartree–Fock in quadruple zeta, MP2's correlation extrapolated from triple and quadruple zeta (both by PySCF), and Psi4's DLPNO-CCSD(T) less its local MP2 in triple zeta, with its normal cut-offs, but for a tight one on pairs and looser ones on triples. The bases are jun-cc-pV(n+d)Z for H, B to F and Al to Cl, cc-pwCVnZ for the d block, and aug-cc-pwCVnZ less its highest diffuse shell for the heavier p block, with core potentials from Cu on. The d block's outer cores and the heavier p block's d shells are correlated, and other cores are frozen. On 14 small reactions of ours, the local approximation was 0.014 eV (0.6% of their mean size) from canonical CCSD(T) on average, and at most 0.04 eV (3%), and bound every complex a little too weakly.", "charges_and_bond_orders": "Charges, Wiberg's bond orders (both in intrinsic atomic orbitals) and frontier levels are ωB97M-V's in SMD. Atoms are numbered by their lines in that point's own structure, and angles are in degrees.", "free_energies": "A free energy adds to each method's energy the zero-point and thermal terms of a rigid rotor and harmonic oscillator, with Grimme's free-rotor entropy for soft modes, at 1 mol/L. Each state is the lowest arrangement that was found for it, with no symmetry number or entropy of conformers, so values are for one bond. Changes of conformer and of hydrogen bonds, the moves of protons away from an intermediate's centre or within the reactants' and products' complexes, and a metal's uptake of water are all taken to be fast.", "barriers_and_rates": "The barrier is the largest rise in free energy along the path, from the separate reactants, their complex, or any intermediate that is reached before that rise's top. B3LYP-D4, with estimated thermal terms, judges which minima off the path are so reached. But where such a minimum seemed deep enough to raise the barrier, and its way in lay within about 30 kJ/mol of that top, ωB97M-V at 25 °C settles it for all methods. Every method's barrier is along the path that is lowest by ωB97M-V, which needn't be its own lowest. Rates are Eyring's, with no tunnelling or recrossing. The continuum is that of pure water at 25 °C at every temperature, which is a rough stand-in for a hot or concentrated bath, and its own entropy is counted in the energy. Bringing molecules together costs a gas's entropy here, so a barrier from the separate reactants probably grows too fast with temperature, by roughly 15 kJ/mol in 100 K, and these rates give no reliable activation energy."}, "known_errors": "These calculations missed their check against measurements, in every method. On 31 measured rates of molecules in water, ωB97M-V's barriers are 13 kJ/mol (17%) off on average, which is over a hundredfold in rate. It orders 49 of 53 clearly different pairs of molecules' rates rightly, but its differences are about as far off as the measured ones are large. Against 19 etch rates of Si, Ge and their compounds, each taken as one site's barrier, it's 27 kJ/mol (30%) off, and orders only 16 of 21 clear pairs rightly, so it doesn't predict selectivities. Its 22 activation energies are 30 kJ/mol (51%) too low on average. No molecule tested an oxidation, fluoride's attack on Si, or any bond of Si or Ge but Si–O, and nothing tested HfO₂, ZrO₂, a low-k film or any III–V compound but AlN. For Si–O bonds, ωB97M-V's barriers are 13 kJ/mol (19%) too high on average for four methylsiloxanes with H₃O⁺ and OH⁻, but 30 (30%) too low against six etch rates of silica. Water's own path also runs in such a bath, so a barrier above water's doesn't mean that this etchant slows the step. In our own tests, three new searches in place of the one, with an earlier and less thorough way of following them up, moved 102 barriers by 4 kJ/mol (6%) on average, 13 of them by over 10, and by at most 26. Converging and vibrating the structures again in a triple-zeta basis on every atom moved 21 smaller cases' barriers by 1.2 kJ/mol (1.4%) on average, and by at most 4. The forces leave out the grid's response. Adding it, on a finer grid, moved 34 structures' free energies by 0.3 kJ/mol on average (0.4% of a typical barrier), and by at most 3.", "separate_reactants": {"about": "The zero of every level is the cluster alone at 1 mol/L, and the etchant together with its waters at 1 mol/L, each in the continuum.", "cluster": {"centre": "Si6", "centre's_charge": 1.94, "centre's_neighbours": [{"atoms": "Si6–O5", "group": "O(B), which leaves", "length_ang": 1.614, "bond_order": 0.78, "charge": -0.95, "hydrogen_bonds_accepted": 0}, {"atoms": "Si6–O7", "group": "OH", "length_ang": 1.648, "bond_order": 0.73, "charge": -0.95, "hydrogen_bonds_accepted": 0, "angle_from_the_leaving_atom": 108}, {"atoms": "Si6–O8", "group": "OH", "length_ang": 1.643, "bond_order": 0.74, "charge": -0.92, "hydrogen_bonds_accepted": 0, "angle_from_the_leaving_atom": 112}, {"atoms": "Si6–O9", "group": "OH", "length_ang": 1.647, "bond_order": 0.72, "charge": -0.92, "hydrogen_bonds_accepted": 0, "angle_from_the_leaving_atom": 114}], "highest_filled_eV": -10.25, "lowest_empty_eV": 0.654}, "etchant_with_its_waters": {"molecules": "NH₃ + 4 H₂O", "highest_filled_eV": -10.638, "imaginary_modes_counted_as_real_per_cm": ["34i"]}}, "mechanism": "associative: the centre takes a new group, and the bond breaks afterwards", "lowest_path_found": [{"point": "the reactants' complex", "molecules": "BSiH₅O₇²⁻ + NH₄⁺ + 4 H₂O", "free_energy_at_25_C_kJ_per_mol": {"ωB97M-V": 27.4, "PBE0-D3(BJ)": 20.5, "r²SCAN-D4": 13.2, "LC-ωPBE-D3(BJ)": 28.9, "ωB97M-V in C-PCM": 26.5}, "energy_without_thermal_terms_by_ωB97M-V_kJ_per_mol": -54.3, "centre": "Si6", "centre's_charge": 1.86, "centre's_neighbours": [{"atoms": "Si6–O5", "group": "O(B), which leaves", "length_ang": 1.651, "bond_order": 0.67, "charge": -0.9, "hydrogen_bonds_accepted": 1}, {"atoms": "Si6–O7", "group": "OH", "length_ang": 1.67, "bond_order": 0.69, "charge": -0.93, "hydrogen_bonds_accepted": 0, "angle_from_the_leaving_atom": 107}, {"atoms": "Si6–O8", "group": "OH", "length_ang": 1.66, "bond_order": 0.71, "charge": -0.95, "hydrogen_bonds_accepted": 0, "angle_from_the_leaving_atom": 106}, {"atoms": "Si6–O9", "group": "O", "length_ang": 1.591, "bond_order": 0.96, "charge": -1.1, "hydrogen_bonds_accepted": 2, "angle_from_the_leaving_atom": 114}]}, {"point": "saddle 1", "what": "Between the two ends of its descents, Si6–O14 forms and H31 moves from O14 to N11.", "unstable_mode_per_cm": "790i", "that_mode_mostly_changes": ["N11–H31", "O14–H31"], "free_energy_at_25_C_kJ_per_mol": {"ωB97M-V": 64.6, "PBE0-D3(BJ)": 64.3, "r²SCAN-D4": 49.0, "LC-ωPBE-D3(BJ)": 64.6, "ωB97M-V in C-PCM": 68.1}, "energy_without_thermal_terms_by_ωB97M-V_kJ_per_mol": -9.3, "centre": "Si6", "centre's_charge": 1.84, "centre's_neighbours": [{"atoms": "Si6–O5", "group": "O(B), which leaves", "length_ang": 1.715, "bond_order": 0.6, "charge": -0.9, "hydrogen_bonds_accepted": 1}, {"atoms": "Si6–O7", "group": "OH", "length_ang": 1.685, "bond_order": 0.69, "charge": -0.93, "hydrogen_bonds_accepted": 1, "angle_from_the_leaving_atom": 96}, {"atoms": "Si6–O8", "group": "OH", "length_ang": 1.677, "bond_order": 0.7, "charge": -0.94, "hydrogen_bonds_accepted": 0, "angle_from_the_leaving_atom": 97}, {"atoms": "Si6–O9", "group": "OH", "length_ang": 1.685, "bond_order": 0.69, "charge": -0.93, "hydrogen_bonds_accepted": 0, "angle_from_the_leaving_atom": 92}, {"atoms": "Si6–O14", "group": "OH₂", "length_ang": 1.95, "bond_order": 0.39, "charge": -0.8, "hydrogen_bonds_accepted": 0, "angle_from_the_leaving_atom": 179}], "other_changing_bonds": [{"atoms": "N11–H31", "length_ang": 1.301, "bond_order": 0.43}, {"atoms": "O14–H31", "length_ang": 1.205, "bond_order": 0.43}]}, {"point": "intermediate 1", "what": "an adduct", "molecules": "BSiH₇O₈²⁻ + NH₄⁺ + 3 H₂O", "free_energy_at_25_C_kJ_per_mol": {"ωB97M-V": 59.3, "PBE0-D3(BJ)": 61.5, "r²SCAN-D4": 50.3, "LC-ωPBE-D3(BJ)": 61.6, "ωB97M-V in C-PCM": 60.5}, "energy_without_thermal_terms_by_ωB97M-V_kJ_per_mol": -26.9, "centre": "Si6", "centre's_charge": 1.85, "centre's_neighbours": [{"atoms": "Si6–O5", "group": "O(B), which leaves", "length_ang": 1.773, "bond_order": 0.54, "charge": -0.89, "hydrogen_bonds_accepted": 1}, {"atoms": "Si6–O7", "group": "OH", "length_ang": 1.702, "bond_order": 0.67, "charge": -0.95, "hydrogen_bonds_accepted": 0, "angle_from_the_leaving_atom": 92}, {"atoms": "Si6–O8", "group": "OH", "length_ang": 1.714, "bond_order": 0.63, "charge": -0.9, "hydrogen_bonds_accepted": 1, "angle_from_the_leaving_atom": 86}, {"atoms": "Si6–O9", "group": "OH", "length_ang": 1.694, "bond_order": 0.68, "charge": -0.96, "hydrogen_bonds_accepted": 0, "angle_from_the_leaving_atom": 94}, {"atoms": "Si6–O10", "group": "OH", "length_ang": 1.778, "bond_order": 0.56, "charge": -0.98, "hydrogen_bonds_accepted": 0, "angle_from_the_leaving_atom": 173}]}, {"point": "saddle 2", "what": "Between the two ends of its descents, H22 moves from N11 to O5.", "unstable_mode_per_cm": "830i", "that_mode_mostly_changes": ["N11–H22", "O5–H22"], "free_energy_at_25_C_kJ_per_mol": {"ωB97M-V": 54.8, "PBE0-D3(BJ)": 52.1, "r²SCAN-D4": 40.6, "LC-ωPBE-D3(BJ)": 52.9, "ωB97M-V in C-PCM": 50.8}, "energy_without_thermal_terms_by_ωB97M-V_kJ_per_mol": -18.1, "note": "By ωB97M-V, with the thermal terms, it lies under a neighbouring minimum, and so is no barrier from that side.", "centre": "Si6", "centre's_charge": 1.85, "centre's_neighbours": [{"atoms": "Si6–O5", "group": "OH(B), which leaves", "length_ang": 1.799, "bond_order": 0.49, "charge": -0.8, "hydrogen_bonds_accepted": 0}, {"atoms": "Si6–O7", "group": "OH", "length_ang": 1.766, "bond_order": 0.58, "charge": -0.97, "hydrogen_bonds_accepted": 0, "angle_from_the_leaving_atom": 176}, {"atoms": "Si6–O8", "group": "OH", "length_ang": 1.702, "bond_order": 0.65, "charge": -0.89, "hydrogen_bonds_accepted": 1, "angle_from_the_leaving_atom": 87}, {"atoms": "Si6–O9", "group": "OH", "length_ang": 1.682, "bond_order": 0.69, "charge": -0.92, "hydrogen_bonds_accepted": 1, "angle_from_the_leaving_atom": 92}, {"atoms": "Si6–O10", "group": "OH", "length_ang": 1.7, "bond_order": 0.66, "charge": -0.89, "hydrogen_bonds_accepted": 1, "angle_from_the_leaving_atom": 88}], "other_changing_bonds": [{"atoms": "O5–H22", "length_ang": 1.218, "bond_order": 0.4}, {"atoms": "N11–H22", "length_ang": 1.28, "bond_order": 0.44}], "other_imaginary_modes_counted_as_real_per_cm": ["28i"]}, {"point": "intermediate 2", "what": "an adduct", "molecules": "BSiH₈O₈⁻ + NH₃ + 3 H₂O", "free_energy_at_25_C_kJ_per_mol": {"ωB97M-V": 44.6, "PBE0-D3(BJ)": 46.8, "r²SCAN-D4": 38.5, "LC-ωPBE-D3(BJ)": 47.1, "ωB97M-V in C-PCM": 37.6}, "energy_without_thermal_terms_by_ωB97M-V_kJ_per_mol": -31.1, "centre": "Si6", "centre's_charge": 1.86, "centre's_neighbours": [{"atoms": "Si6–O5", "group": "OH(B), which leaves", "length_ang": 1.943, "bond_order": 0.38, "charge": -0.74, "hydrogen_bonds_accepted": 0}, {"atoms": "Si6–O7", "group": "OH", "length_ang": 1.673, "bond_order": 0.72, "charge": -0.94, "hydrogen_bonds_accepted": 0, "angle_from_the_leaving_atom": 89}, {"atoms": "Si6–O8", "group": "OH", "length_ang": 1.689, "bond_order": 0.66, "charge": -0.89, "hydrogen_bonds_accepted": 1, "angle_from_the_leaving_atom": 82}, {"atoms": "Si6–O9", "group": "OH", "length_ang": 1.676, "bond_order": 0.68, "charge": -0.92, "hydrogen_bonds_accepted": 1, "angle_from_the_leaving_atom": 88}, {"atoms": "Si6–O10", "group": "OH", "length_ang": 1.727, "bond_order": 0.62, "charge": -0.96, "hydrogen_bonds_accepted": 0, "angle_from_the_leaving_atom": 173}]}, {"point": "saddle 3", "what": "Between the two ends of its descents, Si6–O5 breaks.", "unstable_mode_per_cm": "131i", "that_mode_mostly_changes": ["O5–Si6"], "free_energy_at_25_C_kJ_per_mol": {"ωB97M-V": 49.0, "PBE0-D3(BJ)": 54.7, "r²SCAN-D4": 45.4, "LC-ωPBE-D3(BJ)": 55.7, "ωB97M-V in C-PCM": 41.4}, "energy_without_thermal_terms_by_ωB97M-V_kJ_per_mol": -26.5, "centre": "Si6", "centre's_charge": 1.89, "centre's_neighbours": [{"atoms": "Si6–O5", "group": "OH(B), which leaves", "length_ang": 2.276, "bond_order": 0.21, "charge": -0.76, "hydrogen_bonds_accepted": 0}, {"atoms": "Si6–O7", "group": "OH", "length_ang": 1.653, "bond_order": 0.74, "charge": -0.94, "hydrogen_bonds_accepted": 0, "angle_from_the_leaving_atom": 83}, {"atoms": "Si6–O8", "group": "OH", "length_ang": 1.669, "bond_order": 0.68, "charge": -0.9, "hydrogen_bonds_accepted": 1, "angle_from_the_leaving_atom": 77}, {"atoms": "Si6–O9", "group": "OH", "length_ang": 1.649, "bond_order": 0.74, "charge": -0.94, "hydrogen_bonds_accepted": 0, "angle_from_the_leaving_atom": 83}, {"atoms": "Si6–O10", "group": "OH", "length_ang": 1.688, "bond_order": 0.66, "charge": -0.95, "hydrogen_bonds_accepted": 0, "angle_from_the_leaving_atom": 173}]}, {"point": "the products' complex", "molecules": "BH₄O₄⁻ + SiH₃O₄⁻ + NH₄⁺ + 3 H₂O", "free_energy_at_25_C_kJ_per_mol": {"ωB97M-V": 21.6, "PBE0-D3(BJ)": 10.9, "r²SCAN-D4": 4.4, "LC-ωPBE-D3(BJ)": 19.2, "ωB97M-V in C-PCM": 20.4}, "energy_without_thermal_terms_by_ωB97M-V_kJ_per_mol": -54.5, "centre": "Si6", "centre's_charge": 1.87, "centre's_neighbours": [{"atoms": "Si6–O5", "group": "OH(B), which leaves", "length_ang": 4.363, "bond_order": 0, "charge": -0.79, "hydrogen_bonds_accepted": 1}, {"atoms": "Si6–O7", "group": "OH", "length_ang": 1.646, "bond_order": 0.74, "charge": -0.95, "hydrogen_bonds_accepted": 0}, {"atoms": "Si6–O8", "group": "O", "length_ang": 1.603, "bond_order": 0.88, "charge": -1.06, "hydrogen_bonds_accepted": 3}, {"atoms": "Si6–O9", "group": "OH", "length_ang": 1.66, "bond_order": 0.71, "charge": -0.96, "hydrogen_bonds_accepted": 0}, {"atoms": "Si6–O10", "group": "OH", "length_ang": 1.656, "bond_order": 0.72, "charge": -0.96, "hydrogen_bonds_accepted": 0}], "imaginary_modes_counted_as_real_per_cm": ["8i"]}], "barrier": {"at_25_C_kJ_per_mol": {"ωB97M-V": 64.6, "PBE0-D3(BJ)": 64.3, "r²SCAN-D4": 50.3, "LC-ωPBE-D3(BJ)": 64.6, "ωB97M-V in C-PCM": 68.1}, "range_over_the_methods_kJ_per_mol": 17.8, "that_range_as_percent_of_ωB97M-V's_barrier": 28, "by_ωB97M-V_it_runs": "from the separate reactants to saddle 1", "its_parts_by_ωB97M-V_kJ_per_mol": {"energy_in_a_vacuum": -28.2, "the_continuum": 18.9, "zero_point_energy": 12.3, "thermal_enthalpy": -6.5, "minus_T_times_entropy": 68.1}, "the_same_rise_by_the_structures'_B3LYP-D4_kJ_per_mol": 72.2}, "rates": [{"celsius": 25, "barrier_by_ωB97M-V_kJ_per_mol": 64.6, "log10_of_the_rate_per_second_with_1_mol_per_L_of_etchant": {"ωB97M-V": 1.5, "PBE0-D3(BJ)": 1.5, "r²SCAN-D4": 4.0, "LC-ωPBE-D3(BJ)": 1.5, "ωB97M-V in C-PCM": 0.9}, "log10_of_the_dilute_rate_constant_from_the_separate_reactants_by_ωB97M-V_L_per_mol_s": 1.5}, {"celsius": 80, "barrier_by_ωB97M-V_kJ_per_mol": 77.1, "log10_of_the_rate_per_second_with_1_mol_per_L_of_etchant": {"ωB97M-V": 1.5, "PBE0-D3(BJ)": 1.5, "r²SCAN-D4": 3.6, "LC-ωPBE-D3(BJ)": 1.5, "ωB97M-V in C-PCM": 0.9}}], "another_path": {"mechanism": "associative: the centre takes a new group, and the bond breaks afterwards", "points": ["the reactants' complex", {"point": "saddle 4", "what": "Between the two ends of its descents, Si6–O14 forms.", "unstable_mode_per_cm": "74i", "that_mode_mostly_changes": ["Si6–O14"], "free_energy_at_25_C_kJ_per_mol": {"ωB97M-V": 65.9, "PBE0-D3(BJ)": 70.4, "r²SCAN-D4": 59.4, "LC-ωPBE-D3(BJ)": 71.0, "ωB97M-V in C-PCM": 65.4}, "energy_without_thermal_terms_by_ωB97M-V_kJ_per_mol": -13.5, "centre": "Si6", "centre's_charge": 1.86, "centre's_neighbours": [{"atoms": "Si6–O5", "group": "O(B), which leaves", "length_ang": 1.688, "bond_order": 0.65, "charge": -0.9, "hydrogen_bonds_accepted": 1}, {"atoms": "Si6–O7", "group": "OH", "length_ang": 1.667, "bond_order": 0.71, "charge": -0.93, "hydrogen_bonds_accepted": 1, "angle_from_the_leaving_atom": 100}, {"atoms": "Si6–O8", "group": "OH", "length_ang": 1.66, "bond_order": 0.73, "charge": -0.94, "hydrogen_bonds_accepted": 0, "angle_from_the_leaving_atom": 101}, {"atoms": "Si6–O9", "group": "OH", "length_ang": 1.671, "bond_order": 0.7, "charge": -0.92, "hydrogen_bonds_accepted": 0, "angle_from_the_leaving_atom": 98}, {"atoms": "Si6–O14", "group": "OH₂", "length_ang": 2.155, "bond_order": 0.26, "charge": -0.74, "hydrogen_bonds_accepted": 0, "angle_from_the_leaving_atom": 177}], "other_imaginary_modes_counted_as_real_per_cm": ["39i"]}, {"point": "intermediate 3", "what": "an adduct", "molecules": "BSiH₈O₈⁻ + NH₃ + 3 H₂O", "free_energy_at_25_C_kJ_per_mol": {"ωB97M-V": 61.8, "PBE0-D3(BJ)": 65.9, "r²SCAN-D4": 54.2, "LC-ωPBE-D3(BJ)": 66.1, "ωB97M-V in C-PCM": 61.7}, "energy_without_thermal_terms_by_ωB97M-V_kJ_per_mol": -16.6, "centre": "Si6", "centre's_charge": 1.86, "centre's_neighbours": [{"atoms": "Si6–O5", "group": "O(B), which leaves", "length_ang": 1.695, "bond_order": 0.64, "charge": -0.9, "hydrogen_bonds_accepted": 1}, {"atoms": "Si6–O7", "group": "OH", "length_ang": 1.663, "bond_order": 0.72, "charge": -0.94, "hydrogen_bonds_accepted": 0, "angle_from_the_leaving_atom": 100}, {"atoms": "Si6–O8", "group": "OH", "length_ang": 1.671, "bond_order": 0.7, "charge": -0.93, "hydrogen_bonds_accepted": 1, "angle_from_the_leaving_atom": 99}, {"atoms": "Si6–O9", "group": "OH", "length_ang": 1.675, "bond_order": 0.7, "charge": -0.92, "hydrogen_bonds_accepted": 0, "angle_from_the_leaving_atom": 97}, {"atoms": "Si6–O14", "group": "OH₂", "length_ang": 2.089, "bond_order": 0.29, "charge": -0.73, "hydrogen_bonds_accepted": 0, "angle_from_the_leaving_atom": 177}]}, {"point": "saddle 5", "what": "Between the two ends of its descents, H31 moves from O14 to N11.", "unstable_mode_per_cm": "759i", "that_mode_mostly_changes": ["N11–H31", "O14–H31"], "free_energy_at_25_C_kJ_per_mol": {"ωB97M-V": 64.9, "PBE0-D3(BJ)": 64.3, "r²SCAN-D4": 49.4, "LC-ωPBE-D3(BJ)": 64.4, "ωB97M-V in C-PCM": 69.9}, "energy_without_thermal_terms_by_ωB97M-V_kJ_per_mol": -11.9, "centre": "Si6", "centre's_charge": 1.84, "centre's_neighbours": [{"atoms": "Si6–O5", "group": "O(B), which leaves", "length_ang": 1.731, "bond_order": 0.6, "charge": -0.9, "hydrogen_bonds_accepted": 1}, {"atoms": "Si6–O7", "group": "OH", "length_ang": 1.686, "bond_order": 0.68, "charge": -0.93, "hydrogen_bonds_accepted": 1, "angle_from_the_leaving_atom": 96}, {"atoms": "Si6–O8", "group": "OH", "length_ang": 1.679, "bond_order": 0.7, "charge": -0.94, "hydrogen_bonds_accepted": 0, "angle_from_the_leaving_atom": 96}, {"atoms": "Si6–O9", "group": "OH", "length_ang": 1.689, "bond_order": 0.68, "charge": -0.93, "hydrogen_bonds_accepted": 0, "angle_from_the_leaving_atom": 93}, {"atoms": "Si6–O14", "group": "OH₂", "length_ang": 1.898, "bond_order": 0.41, "charge": -0.79, "hydrogen_bonds_accepted": 0, "angle_from_the_leaving_atom": 177}], "other_changing_bonds": [{"atoms": "N11–H31", "length_ang": 1.306, "bond_order": 0.42}, {"atoms": "O14–H31", "length_ang": 1.198, "bond_order": 0.44}]}, "intermediate 1", "saddle 2", "intermediate 2", "saddle 3", "the products' complex"], "barrier_at_25_C_kJ_per_mol": {"ωB97M-V": 65.9, "PBE0-D3(BJ)": 70.4, "r²SCAN-D4": 59.4, "LC-ωPBE-D3(BJ)": 71.0, "ωB97M-V in C-PCM": 69.9}}, "net_reaction": {"about": "That bond's reaction with the neutral reagent, between separate molecules in the continuum with no explicit water, each at 1 mol/L but for water, which is pure. Against eight measured equilibria, ωB97M-V's net reactions are 28 kJ/mol (109%) too favourable for the four in which HF replaces a borate's OH, and 6 (47%) off on average for the rest.", "smiles": "O + O[B-](O)(O)O[Si](O)(O)O >> O[B-](O)(O)O + O[Si](O)(O)O", "free_energy_at_25_C_kJ_per_mol": {"ωB97M-V": 11.2, "PBE0-D3(BJ)": 10.7, "r²SCAN-D4": 12.0, "LC-ωPBE-D3(BJ)": 10.7, "CCSD(T)": 11.0, "ωB97M-V in C-PCM": 19.7}, "energy_without_thermal_terms_by_ωB97M-V_kJ_per_mol": 32.0}, "starts_in_the_search": 10431, "series": ["Si(OH)₃ bound to a glass's dopant through O, in which what changes is the group that leaves", "Si(OH)₃–OB(OH)₃⁻ with each etchant"], "structures_ang": {"the separate cluster": ["O 0.660 1.248 1.490", "B -0.306 0.171 1.247", "O -1.545 0.783 0.691", "O -0.539 -0.553 2.501", "O 0.184 -0.794 0.209", "Si 0.475 -0.448 -1.340", "O -0.612 0.690 -1.827", "O 0.408 -1.780 -2.300", "O 2.016 0.052 -1.638", "H 1.458 0.896 1.908", "H -1.823 1.538 1.226", "H -1.114 -1.315 2.348", "H -1.157 0.959 -1.045", "H -0.431 -2.262 -2.340", "H 2.328 0.815 -1.130"], "the reactants' complex": ["O -1.020 0.253 2.402", "B -1.316 0.671 1.016", "O -1.834 -0.529 0.301", "O -2.296 1.786 0.990", "O -0.102 1.138 0.334", "Si 0.062 1.882 -1.130", "O 1.214 3.075 -0.934", "O -1.360 2.701 -1.382", "O 0.459 0.890 -2.308", "O -1.645 -0.795 -2.505", "N 0.241 -2.368 0.071", "O 2.082 -0.986 -1.563", "O 1.085 -1.504 2.721", "O 2.432 0.225 0.971", "H -0.823 1.027 2.950", "H -2.600 -0.906 0.756", "H -3.171 1.497 1.282", "H 2.102 2.850 -1.246", "H -1.966 2.547 -0.619", "H 1.475 -0.245 -1.918", "H -0.850 -0.195 -2.541", "H -1.873 -0.761 -1.553", "H -0.022 -3.320 -0.196", "H -0.601 -1.740 0.084", "H 0.635 -2.354 1.030", "H 2.606 -1.305 -2.311", "H 0.947 -1.983 -0.596", "H 1.754 -0.980 2.227", "H 0.291 -0.913 2.678", "H 1.526 0.600 0.856", "H 2.565 -0.260 0.131"], "saddle 1": ["O 0.579 1.753 -2.996", "B 0.684 1.356 -1.584", "O 0.983 2.589 -0.801", "O 1.844 0.420 -1.370", "O -0.530 0.689 -1.129", "Si -1.072 0.218 0.428", "O -0.194 1.372 1.286", "O -0.526 -1.366 0.372", "O -2.679 0.513 0.019", "O -1.452 -0.902 -3.065", "N 0.113 -1.340 3.561", "O 2.453 0.157 1.323", "O 0.951 -2.057 -2.023", "O -1.720 -0.332 2.183", "H 0.282 1.012 -3.542", "H 2.332 0.206 0.344", "H 2.630 0.761 -1.820", "H 0.270 1.980 0.658", "H -0.030 -1.591 -0.439", "H -3.306 0.219 0.694", "H -1.190 -0.280 -2.326", "H -2.241 -1.360 -2.742", "H -0.233 -2.016 4.247", "H 0.631 -0.617 4.069", "H 0.777 -1.823 2.950", "H 1.373 -1.174 -1.860", "H 1.611 0.533 1.643", "H 0.150 -1.834 -2.541", "H 0.402 3.307 -1.089", "H -2.045 0.424 2.695", "H -0.847 -0.818 2.857"], "intermediate 1": ["O -1.776 1.242 -0.216", "B -1.296 0.007 -0.920", "O -1.614 0.040 -2.368", "O -2.001 -1.146 -0.279", "O 0.135 -0.070 -0.745", "Si 1.392 0.976 -1.430", "O 1.086 0.428 -3.012", "O 2.473 0.202 -0.347", "O 0.608 2.403 -0.965", "O 2.794 1.894 -2.021", "N 0.859 -2.042 0.845", "O -1.003 1.071 2.401", "O 1.792 0.861 2.295", "O -1.633 -1.661 2.301", "H -2.700 1.448 -0.418", "H -2.560 -0.073 -2.529", "H -1.827 -1.959 -0.774", "H 0.196 0.033 -3.056", "H 3.376 0.522 -0.478", "H -0.293 2.215 -0.628", "H 2.566 2.462 -2.768", "H 0.590 -1.229 0.173", "H 0.117 -2.144 1.556", "H 1.749 -1.829 1.303", "H 0.952 -2.919 0.326", "H -1.253 0.139 2.575", "H -1.308 1.207 1.469", "H 0.811 0.940 2.302", "H 2.022 0.627 1.368", "H -2.370 -2.150 2.695", "H -1.884 -1.494 1.346"], "saddle 2": ["O -2.361 0.624 0.193", "B -1.507 -0.588 0.239", "O -2.034 -1.630 -0.671", "O -1.443 -1.041 1.644", "O -0.125 -0.327 -0.206", "Si 0.938 1.096 -0.487", "O 2.088 2.416 -0.725", "O 2.078 0.326 0.516", "O -0.216 2.167 0.105", "O 0.931 0.684 -2.136", "N 1.037 -2.477 -0.722", "O 0.187 2.522 2.876", "O -1.194 -0.779 -3.175", "O 0.823 -0.242 2.930", "H -2.731 0.738 -0.694", "H -2.950 -1.853 -0.456", "H -2.318 -1.061 2.054", "H 1.667 3.238 -1.009", "H 2.884 0.854 0.607", "H -1.105 1.740 0.202", "H 1.503 1.261 -2.662", "H 0.442 -1.376 -0.454", "H 2.025 -2.320 -0.938", "H 0.607 -2.937 -1.528", "H 0.990 -3.124 0.069", "H 0.045 2.529 1.904", "H 0.411 1.580 3.049", "H -1.578 -1.128 -2.337", "H -0.430 -0.244 -2.863", "H 1.371 -0.095 2.125", "H -0.036 -0.554 2.551"], "intermediate 2": ["O -1.588 -1.968 0.215", "B -1.695 -0.611 -0.340", "O -2.444 0.307 0.527", "O -2.312 -0.598 -1.679", "O -0.282 -0.104 -0.397", "Si 0.270 1.682 -0.929", "O -0.528 1.460 -2.382", "O 1.809 1.053 -0.632", "O -0.652 2.284 0.335", "O 0.956 3.205 -1.366", "N 1.332 -2.056 -1.282", "O 0.771 2.118 2.775", "O 2.156 -0.163 1.849", "O 0.271 -2.199 2.171", "H -2.463 -2.337 0.397", "H -3.309 0.517 0.148", "H -2.069 -1.395 -2.171", "H -1.166 0.715 -2.359", "H 2.506 1.703 -0.801", "H -1.380 1.662 0.581", "H 0.300 3.864 -1.628", "H 0.345 -0.833 -0.747", "H 1.794 -1.847 -2.170", "H 0.840 -2.943 -1.406", "H 2.074 -2.223 -0.599", "H 0.255 2.260 1.952", "H 1.296 1.312 2.569", "H 1.485 -0.880 1.928", "H 2.050 0.189 0.936", "H -0.447 -2.119 1.488", "H -0.175 -2.056 3.019"], "saddle 3": ["O -1.361 -1.996 -0.019", "B -1.418 -0.546 -0.274", "O -2.073 0.219 0.822", "O -2.159 -0.241 -1.528", "O -0.042 -0.053 -0.317", "Si 0.435 2.129 -0.755", "O -0.408 1.830 -2.145", "O 1.951 1.460 -0.553", "O -0.483 2.403 0.587", "O 0.991 3.691 -1.076", "N 1.512 -1.680 -1.917", "O -1.118 -0.190 3.341", "O 2.635 -0.532 1.361", "O 0.433 -2.179 2.090", "H -2.244 -2.369 0.112", "H -3.029 0.294 0.695", "H -2.036 -0.955 -2.169", "H -1.039 1.075 -2.079", "H 2.668 2.101 -0.669", "H -1.109 1.672 0.806", "H 0.302 4.344 -1.263", "H 0.528 -0.631 -0.901", "H 2.375 -1.220 -2.214", "H 1.033 -1.982 -2.768", "H 1.790 -2.531 -1.422", "H -0.610 0.606 3.556", "H -1.507 -0.009 2.447", "H 1.855 -1.097 1.558", "H 2.318 0.130 0.712", "H -0.173 -2.217 1.311", "H -0.016 -1.525 2.671"], "the products' complex": ["O 0.210 -4.318 0.961", "B -0.115 -2.944 0.561", "O 1.100 -2.128 0.860", "O -0.495 -2.850 -0.868", "O -1.282 -2.387 1.274", "Si 0.426 0.624 -1.382", "O 0.838 1.631 -2.617", "O -0.172 1.384 -0.103", "O 1.787 -0.250 -1.011", "O -0.675 -0.426 -2.035", "N -2.370 0.113 0.721", "O 1.417 4.229 -1.975", "O 0.134 3.917 0.390", "O 0.763 0.307 2.223", "H -0.533 -4.908 0.776", "H 1.852 -2.697 1.076", "H 0.162 -3.305 -1.413", "H 1.075 2.564 -2.391", "H 0.912 -0.604 1.889", "H 1.623 -0.956 -0.336", "H -0.663 -1.331 -1.621", "H -1.543 0.708 0.381", "H -2.771 0.510 1.575", "H -2.008 -0.855 0.918", "H -3.097 0.072 0.002", "H 2.365 4.367 -1.829", "H -1.115 -2.380 2.227", "H 0.698 3.989 1.174", "H 0.019 2.922 0.232", "H 1.012 4.223 -1.067", "H 0.446 0.777 1.408"], "saddle 4": ["O 2.259 -0.524 -1.191", "B 1.192 0.427 -1.643", "O 1.150 0.539 -3.104", "O 1.541 1.765 -1.095", "O -0.091 -0.061 -1.116", "Si -0.701 -0.101 0.457", "O 0.216 1.107 1.149", "O -0.343 -1.661 0.897", "O -2.295 0.232 0.083", "O -1.043 -2.108 -2.603", "N -2.434 2.311 3.103", "O 2.803 -0.285 1.517", "O 1.179 -3.012 -1.063", "O -1.593 -0.144 2.419", "H 3.081 -0.359 -1.674", "H 1.991 0.198 1.754", "H 1.026 2.451 -1.545", "H 0.764 1.538 0.444", "H 0.190 -2.152 0.232", "H -2.398 0.429 -0.860", "H -0.741 -1.300 -2.106", "H -0.943 -1.880 -3.539", "H -2.782 2.797 2.273", "H -1.672 2.882 3.477", "H -3.186 2.335 3.796", "H 1.676 -2.161 -1.168", "H 2.689 -0.412 0.544", "H 0.459 -2.931 -1.722", "H 0.858 -0.292 -3.503", "H -1.909 0.786 2.705", "H -0.940 -0.413 3.082"], "intermediate 3": ["O 0.498 1.911 -2.907", "B 0.633 1.411 -1.535", "O 0.901 2.580 -0.654", "O 1.804 0.484 -1.396", "O -0.569 0.676 -1.122", "Si -1.085 0.140 0.402", "O -0.562 -1.437 0.346", "O -0.229 1.209 1.358", "O -2.719 0.416 0.160", "O -1.387 -0.908 -3.149", "N 0.225 -1.314 3.767", "O 2.454 0.020 1.267", "O 0.972 -2.031 -1.971", "O -1.812 -0.531 2.242", "H 0.230 1.202 -3.507", "H 2.313 0.151 0.299", "H 2.581 0.859 -1.833", "H -0.030 -1.656 -0.450", "H 0.233 1.867 0.778", "H -2.876 0.861 -0.686", "H -1.162 -0.297 -2.395", "H -2.194 -1.366 -2.868", "H 0.842 -1.921 3.221", "H -0.032 -1.832 4.610", "H 0.791 -0.518 4.069", "H 1.377 -1.136 -1.838", "H 1.615 0.350 1.638", "H 0.198 -1.844 -2.541", "H 0.305 3.308 -0.882", "H -2.272 0.175 2.721", "H -1.040 -0.829 2.857"], "saddle 5": ["O 1.761 -0.137 -1.417", "B 0.689 0.859 -1.769", "O 0.537 0.976 -3.228", "O 1.160 2.182 -1.267", "O -0.558 0.437 -1.140", "Si -1.058 0.359 0.515", "O 0.014 1.532 1.078", "O -0.678 -1.260 0.745", "O -2.647 0.801 0.147", "O -1.771 -1.450 -2.599", "N 0.133 -0.407 3.903", "O 2.501 0.049 1.251", "O 0.603 -2.585 -1.510", "O -1.682 0.242 2.304", "H 2.547 0.022 -1.958", "H 1.722 0.575 1.516", "H 0.626 2.889 -1.658", "H 0.499 1.942 0.321", "H -0.244 -1.685 -0.020", "H -2.729 1.024 -0.792", "H -1.364 -0.690 -2.089", "H -1.814 -1.147 -3.517", "H 0.727 0.394 4.133", "H 0.729 -1.118 3.471", "H -0.228 -0.790 4.780", "H 1.116 -1.737 -1.545", "H 2.330 -0.078 0.286", "H -0.196 -2.386 -2.039", "H 0.158 0.167 -3.598", "H -2.061 1.078 2.612", "H -0.823 -0.059 3.083"]}, "run_times": ["search by a learned potential (OrbMol-v2) plus a model of solvation (31 atoms): 719 s on 32 vCPUs (AMD EPYC).", "convergence of saddles, with the descents to their ends, by B3LYP-D4 in C-PCM water, in PySCF, 5 runs (31 atoms): 578 to 1,079 s each on 16 vCPUs (AMD EPYC).", "relaxation of the lowest candidates by B3LYP-D4 in C-PCM water, in PySCF, 5 runs (31 atoms): 444 to 671 s each on 16 vCPUs (AMD EPYC, Intel Xeon).", "vibrations by B3LYP-D4 in C-PCM water, in PySCF, 10 runs (31 atoms): 653 to 1,495 s each on 32 vCPUs (AMD EPYC, Intel Xeon).", "search by a learned potential (OrbMol-v2) plus a model of solvation, 2 runs (15 to 16 atoms): 170 to 433 s each on 16 vCPUs (AMD EPYC).", "relaxation of the lowest candidates by B3LYP-D4 in C-PCM water, in PySCF, 5 runs (3 to 16 atoms): 17 to 198 s each on 4 vCPUs (AMD EPYC, Intel Xeon).", "vibrations by B3LYP-D4 in C-PCM water, in PySCF (15 atoms): 179 s on 16 vCPUs (AMD EPYC).", "vibrations by B3LYP-D4 in C-PCM water, in PySCF, 4 runs (3 to 16 atoms): 7 to 267 s each on 4 vCPUs (AMD EPYC).", "search by a learned potential (OrbMol-v2) plus a model of solvation, 3 runs (3 to 9 atoms): 10 to 208 s each on 4 vCPUs (AMD EPYC).", "def2-TZVPD single points in PySCF, in four functionals in SMD water, and in ωB97M-V also in C-PCM and a vacuum, 10 runs (31 atoms): 609 to 1,334 s each on 8 vCPUs (AMD EPYC, Intel Xeon).", "def2-TZVPD single points in PySCF, in four functionals in SMD water, and in ωB97M-V also in C-PCM and a vacuum, 5 runs (3 to 16 atoms): 18 to 300 s each on 4 vCPUs (AMD EPYC, Intel Xeon)."]}